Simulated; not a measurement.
{"material": "amorphous Fe₈₀B₁₄Si₆", "nominal_atomic_percent": {"B": 14.0, "Fe": 80.0, "Si": 6.0}, "how_its_cells_were_made": "The learned potential PET-OMat-S 1.0 cooled 4 melts of about 100 atoms (starting temperature 2500 to 2600 K) at 68 to 70 K/ps, with its pressure corrected to DFT's, to 45% of their starting temperature, and then to 300 K in a few ps. VASP, in r²SCAN at one k-point, with collinear spin from a ferromagnetic start, then relaxed each glass's atoms and volume at 0 K. So fast a quench leaves more disorder than a real glass has, and the composition may really crystallise or unmix.", "cell": "Number 1 of 4. One cell's values scatter about the glass's.", "atoms_in_the_cell": {"B": 14, "Fe": 80, "Si": 6}, "structure": {"method": "A learned potential's quench, relaxed in r²SCAN by VASP.", "cubic_cell_side_angstrom": 10.321, "positions_angstrom": {"B": [[8.97, 2.9, 8.05], [3.29, 6.5, 3.32], [6.95, 9.0, 1.05], [3.89, 5.72, 4.79], [5.75, 1.18, 2.88], [4.09, 3.66, 1.55], [8.15, 6.16, 8.55], [9.41, 4.86, 5.8], [4.34, 7.93, 8.51], [10.14, 3.03, 0.87], [5.97, 6.93, 6.09], [5.68, 0.48, 7.14], [7.14, 4.12, 0.41], [7.46, 10.1, 7.11]], "Fe": [[5.09, 5.21, 3.02], [4.45, 4.73, 8.14], [3.43, 9.36, 9.78], [2.56, 2.66, 7.7], [5.34, 5.37, 0.39], [3.73, 2.12, 3.15], [7.09, 1.7, 8.09], [3.73, 7.62, 1.59], [8.32, 8.12, 2.53], [4.93, 9.7, 1.8], [2.34, 8.53, 3.29], [2.36, 10.27, 1.47], [1.97, 2.76, 1.47], [9.5, 3.09, 4.5], [5.58, 3.03, 9.8], [7.8, 3.44, 6.22], [8.27, 2.4, 10.14], [7.54, 6.98, 10.32], [5.37, 7.99, 10.29], [8.59, 0.15, 8.92], [0.63, 9.2, 5.26], [8.92, 1.19, 6.33], [10.26, 6.98, 6.45], [6.22, 9.42, 8.66], [7.64, 1.87, 3.61], [3.08, 3.78, 9.86], [7.4, 5.55, 1.97], [9.72, 6.61, 1.36], [1.56, 7.78, 0.58], [6.09, 3.08, 1.98], [0.26, 1.31, 8.2], [3.21, 4.07, 5.86], [6.76, 9.57, 3.57], [9.6, 4.94, 7.83], [5.31, 2.82, 6.99], [5.63, 5.0, 5.74], [4.68, 7.69, 4.37], [7.85, 6.07, 6.44], [9.07, 4.8, 10.18], [9.1, 5.63, 3.84], [1.86, 5.3, 7.7], [3.69, 1.27, 5.94], [0.91, 9.53, 9.52], [6.02, 6.68, 8.19], [6.13, 8.88, 6.04], [4.24, 9.41, 7.29], [7.0, 6.86, 4.26], [4.44, 1.17, 8.67], [5.44, 2.83, 4.54], [8.52, 3.48, 2.03], [2.89, 9.21, 5.56], [0.38, 3.28, 6.64], [10.07, 7.14, 9.07], [1.06, 1.09, 5.9], [2.91, 4.43, 3.45], [3.99, 6.78, 6.74], [6.62, 0.91, 5.44], [9.29, 0.11, 4.06], [8.43, 8.63, 5.46], [1.9, 0.55, 3.73], [10.3, 1.73, 2.65], [0.57, 3.32, 9.31], [8.16, 0.39, 1.7], [2.0, 7.99, 7.82], [1.37, 6.42, 2.65], [4.2, 1.59, 0.88], [0.42, 4.28, 2.48], [3.31, 6.48, 9.46], [6.03, 7.46, 2.18], [9.01, 8.89, 0.23], [2.16, 6.89, 5.2], [10.31, 1.0, 0.43], [8.14, 8.14, 7.93], [3.03, 5.41, 1.35], [2.22, 1.37, 9.77], [0.22, 9.3, 2.16], [0.91, 5.0, 4.91], [7.12, 4.34, 8.51], [6.35, 0.63, 0.11], [4.41, 10.3, 4.04]], "Si": [[7.19, 4.28, 3.97], [2.29, 0.15, 7.72], [1.58, 2.77, 4.27], [10.14, 9.33, 7.41], [1.13, 5.42, 10.28], [10.23, 7.6, 3.93]]}}, "density": {"method": "The volume that VASP's r²SCAN gave after the learned potential's quench.", "known_error": "Against 31 measured amorphous metals it was 3% high on average, and its root-mean-square error in a change was 9%.", "g_per_cm3": 7.23}}